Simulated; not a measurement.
{"reaction": "Ru(tBu-amd)2(CO)2 → Ru(tBu-amd)2(CO) + CO", "what": "Loss of CO from dicarbonylbis(N,N'-di-tert-butylacetamidinato)ruthenium as a neutral molecule, in the gas", "ligands": {"tBu-amd": "N,N'-di-tert-butylacetamidinato", "CO": "carbonyl"}, "about": "Each species is calculated as one uncharged molecule in vacuum, in its lowest form found, whatever its form in a real solid, liquid or vapour. Molecules are chosen to fill series, and some have never been made.", "series": ["Loss of CO from Ru(CO)2Z2 as a neutral molecule, in the gas"], "method": {"program": "The DFT code, in Gaussian basis sets, with all electrons and scalar relativity (X2C).", "structures": "Shapes, conformers and spins were searched with the learned potential OrbMol-v2. The lowest few of each spin were then relaxed in PBE0-D3(BJ), which also gave the harmonic vibrations. That used x2c-TZVPPall on C and H, and the energies' basis on other atoms.", "energies": "Single points on those structures, each with a search for lower electronic states, in x2c-TZVPPall (quadruple zeta from K on) with added diffuse functions, and with no counterpoise correction. Open shells are unrestricted, and so is a singlet where that lowers it. Each species has the spin that is lowest in ωB97M-V, which is the main method. ωB97M(2) is a double hybrid. Its second-order term can fail badly for a partly filled d shell, above all in the first row.", "thermal_terms": "An ideal gas at 1 bar, of rigid rotors with PBE0-D3(BJ)'s unscaled harmonic vibrations. The entropy of modes under about 100 cm⁻¹ is damped by Grimme's formula. Only one conformer counts, so entropies and free energies of floppy molecules are rough. All the methods share these terms, and the spin–orbit shift.", "charges_and_bond_orders": "Intrinsic charges and spin populations come from the DFT code's own form of intrinsic atomic orbitals, and bond orders are Wiberg–Mayer indices in similar orbitals.", "spin_orbit_coupling": "Its shift is that of self-consistent two-component PBE0, in a triple-zeta basis with spin–orbit core potentials on heavy atoms. A light degenerate radical has its first-order lowering instead, and a free F, Cl or Br atom has its hydride's shift plus that lowering (an atom's from the DFT code's built-in PBE atom)."}, "check_against_measurements": "On 25 measured binding enthalpies of neutral ligands (mostly CO on transition metals, and amines and ethers on group 13), ωB97M-V is off by a mean of 13 kJ/mol (12%), and misses the marks that were set beforehand. Its changes between like molecules are 52% off, and 23 of the 27 clear ones have the right sign. The other methods' mean errors are PBE0-D3(BJ) 14% (a miss), r²SCAN-D4 17% (a miss), ωB97M(2) 27% (a miss), CCSD(T) 9.9% on 18. CCSD(T)'s leaves out 2 cases with a free Cu atom or opposed spins, withheld by a rule made after this check showed that such values can be far off.", "check_of_the_search": "Of 139 random reactions that were searched again, with 2.5 times the effort and other random starts, 0 of 263 species and 2 of 32 saddles came out over 4 kJ/mol lower. The largest fall in a barrier was 41 kJ/mol (13%). The reaction enthalpies moved by a mean of 0.1 kJ/mol (0.04%). That leaves out 1 whose repeat hadn't ended.", "products_less_reactants": {"enthalpy_at_298_K_kJ_per_mol": {"ωB97M-V": 166.6, "PBE0-D3(BJ)": 192.3, "r²SCAN-D4": 201.5, "ωB97M(2)": 182.1}, "agreement": "The 4 values agree on its sign. They span 35 kJ/mol, or 21% of ωB97M-V's.", "its_parts_kJ_per_mol": {"ωB97M-V electronic energy": 176.5, "spin–orbit shift": -0.4, "PBE0-D3(BJ) zero-point energy": -13.8, "heating to 298 K": 4.3}, "PBE0-D3(BJ)_entropy_at_298_K_J_per_mol_K": 178, "ωB97M-V_Gibbs_energy_at_1_bar_kJ_per_mol": {"298 K": 113, "500 K": 77, "700 K": 42}, "D3(BJ)_dispersion's_part_of_PBE0's_value_kJ_per_mol": 20.9}, "the_broken_bond_in_PBE0-D3(BJ)": {"ligand": "CO", "distances_Å": {"Ru–C": 1.852}, "bond_order": 1.08, "relaxed_force_constant_N_per_m": 330, "ligand's_intrinsic_charge_e": -0.07, "ligand's_Bader_charge_e": -0.18, "electronic_energy_to_part_the_unrelaxed_fragments_kJ_per_mol": 243, "their_relaxation_afterwards_kJ_per_mol": {"the rest": -39, "the ligand": -3}}, "ceilings_on_the_rate": {"method": "A rough ceiling, as no path was searched: the equilibrium constant, times the rate at which the two products would rejoin if every collision of hard spheres 5 Å across did so, and at most kT/h. A barrier to rejoining, a change of spin or the need to line up makes the real rate lower, perhaps by powers of ten. It's the forward rate alone, in the high-pressure limit, so a small molecule at a reactor's pressure can be far slower, and a surface far faster. The rates aren't checked against measurements, and an error of 10 kJ/mol changes one 8-fold at 300 °C. The methods share their entropies, whose error can be tenfold too, and isn't in the spread.", "200 °C": {"log10_of_the_rate_per_s": {"ωB97M-V": 0.8, "PBE0-D3(BJ)": -2.0, "r²SCAN-D4": -3.0, "ωB97M(2)": -0.9}, "spread_across_methods_in_powers_of_ten": 3.9, "in_ωB97M-V": {"set_by": "the products' parting", "ΔH_kJ_per_mol": 166, "log10_of_the_prefactor_of_exp(−ΔH/RT)_per_s": 19.1}}, "300 °C": {"log10_of_the_rate_per_s": {"ωB97M-V": 4.0, "PBE0-D3(BJ)": 1.6, "r²SCAN-D4": 0.8, "ωB97M(2)": 2.6}, "spread_across_methods_in_powers_of_ten": 3.2, "in_ωB97M-V": {"set_by": "the products' parting", "ΔH_kJ_per_mol": 165, "log10_of_the_prefactor_of_exp(−ΔH/RT)_per_s": 19.0}}, "400 °C": {"log10_of_the_rate_per_s": {"ωB97M-V": 6.2, "PBE0-D3(BJ)": 4.2, "r²SCAN-D4": 3.5, "ωB97M(2)": 5.0}, "spread_across_methods_in_powers_of_ten": 2.7, "in_ωB97M-V": {"set_by": "the products' parting", "ΔH_kJ_per_mol": 164, "log10_of_the_prefactor_of_exp(−ΔH/RT)_per_s": 19.0}}}, "species": [{"species": "Ru(tBu-amd)2(CO)2", "name": "dicarbonylbis(N,N'-di-tert-butylacetamidinato)ruthenium", "formula": "C22H42N4O2Ru", "spin": "singlet", "spins_tried": ["singlet", "triplet", "quintet"], "starts_relaxed": {"by the learned potential": 60, "by DFT, until clearly higher": 4}, "in_PBE0-D3(BJ)": {"bonds_to_the_centre": [{"ligand": "tBu-amd", "count": 2, "binds": "by 2 of its 2 possible donor atoms", "distances_Å": {"Ru–N": [2.116, 2.152]}, "sum_of_those_bonds'_orders": 0.81, "ligand's_intrinsic_charge_e": -0.33}, {"ligand": "CO", "count": 2, "distances_Å": {"Ru–C": 1.851}, "bond_order": 1.08, "relaxed_force_constant_N_per_m": 330, "ligand's_intrinsic_charge_e": -0.07}], "angles_degrees": {"C–Ru–C": [91], "C–Ru–N": [87, 91, 106, 167], "N–Ru–N": [61, 89, 104, 105, 161]}, "centre's_charge_e": {"intrinsic": 0.79, "Bader": 1.21}, "dipole_moment_D": 2.65, "highest_filled_level_eV": -5.44, "orbital_gap_eV": 5.08, "zero_point_energy_kJ_per_mol": 1629.2, "entropy_at_298_K_J_per_mol_K": 861, "strongest_harmonic_infrared_bands_[cm⁻¹,km/mol]": [[1240, 331], [1567, 511], [1579, 214], [2048, 738], [2116, 592]], "atoms_Å": "Ru 0.000 0.000 0.000; C -1.076 0.871 3.263; C -0.493 -0.535 3.309; C -1.641 -1.500 3.617; C 0.555 -0.547 4.427; N 0.079 -0.802 1.996; C 0.809 -1.843 1.632; C 1.252 -2.947 2.546; N 1.120 -1.761 0.347; C 1.762 -2.774 -0.487; C 1.983 -2.167 -1.868; C 0.863 -4.001 -0.666; C 3.141 -3.186 0.044; H -1.549 1.116 4.215; H -0.294 1.602 3.057; H -1.816 0.946 2.469; H -1.313 -2.537 3.683; H -2.394 -1.439 2.829; H -2.117 -1.240 4.566; H 1.396 0.092 4.154; H 0.941 -1.540 4.649; H 0.116 -0.155 5.347; H 1.339 -3.888 2.014; H 2.229 -2.711 2.973; H 0.553 -3.085 3.363; H 1.033 -1.942 -2.350; H 2.565 -1.246 -1.804; H 2.524 -2.871 -2.502; H -0.102 -3.701 -1.075; H 1.321 -4.711 -1.359; H 0.679 -4.526 0.271; H 3.770 -2.307 0.188; H 3.094 -3.726 0.987; H 3.630 -3.838 -0.682; C 2.920 2.529 2.263; C 2.709 1.815 0.924; C 3.415 2.555 -0.216; C 3.354 0.441 1.045; N 1.300 1.599 0.619; C 0.340 2.507 0.560; C 0.516 3.969 0.844; N -0.813 1.937 0.242; C -2.072 2.593 -0.102; C -1.958 3.358 -1.425; C -2.580 3.517 1.012; C -3.125 1.508 -0.292; H 2.609 3.571 2.253; H 3.979 2.506 2.530; H 2.362 2.015 3.047; H 3.031 3.563 -0.369; H 3.283 2.004 -1.149; H 4.486 2.634 -0.015; H 2.893 -0.127 1.853; H 3.217 -0.121 0.124; H 4.422 0.541 1.245; H 1.536 4.287 0.663; H -0.139 4.571 0.223; H 0.275 4.179 1.888; H -1.633 2.685 -2.220; H -1.245 4.181 -1.372; H -2.927 3.776 -1.708; H -1.960 4.399 1.153; H -2.628 2.980 1.959; H -3.587 3.863 0.766; H -3.209 0.883 0.598; H -4.098 1.962 -0.486; H -2.878 0.870 -1.140; C -1.421 -1.107 -0.427; O -2.292 -1.805 -0.683; C 0.255 0.432 -1.782; O 0.409 0.715 -2.881"}}, {"species": "Ru(tBu-amd)2(CO)", "name": "carbonylbis(N,N'-di-tert-butylacetamidinato)ruthenium", "formula": "C21H42N4ORu", "spin": "singlet", "spins_tried": ["singlet", "triplet", "quintet"], "starts_relaxed": {"by the learned potential": 78, "by DFT, until clearly higher": 6}, "in_PBE0-D3(BJ)": {"bonds_to_the_centre": [{"ligand": "tBu-amd", "count": 1, "binds": "by 2 of its 2 possible donor atoms", "distances_Å": {"Ru–N": [2.024, 2.103]}, "sum_of_those_bonds'_orders": 1.12, "ligand's_intrinsic_charge_e": -0.18}, {"ligand": "tBu-amd", "count": 1, "binds": "by 2 of its 2 possible donor atoms", "distances_Å": {"Ru–N": [2.033, 2.177]}, "sum_of_those_bonds'_orders": 0.84, "ligand's_intrinsic_charge_e": -0.37}, {"ligand": "CO", "count": 1, "distances_Å": {"Ru–C": 1.814}, "bond_order": 1.3, "relaxed_force_constant_N_per_m": 384, "ligand's_intrinsic_charge_e": -0.17}], "angles_degrees": {"C–Ru–N": [89, 93, 105, 168], "N–Ru–N": [62, 63, 94, 103, 126, 163]}, "centre's_charge_e": {"intrinsic": 0.72, "Bader": 1.1}, "dipole_moment_D": 2.75, "highest_filled_level_eV": -5.07, "orbital_gap_eV": 3.91, "zero_point_energy_kJ_per_mol": 1602.0, "entropy_at_298_K_J_per_mol_K": 842, "strongest_harmonic_infrared_bands_[cm⁻¹,km/mol]": [[1241, 268], [1433, 155], [1569, 461], [2014, 753], [3134, 309]], "atoms_Å": "Ru 0.000 0.000 0.000; C -2.315 3.085 2.132; C -1.594 1.745 2.292; C -0.156 2.033 2.716; C -2.242 0.897 3.389; N -1.520 1.028 1.028; C -2.484 0.484 0.313; C -3.958 0.647 0.507; N -1.906 -0.231 -0.640; C -2.455 -1.189 -1.586; C -1.385 -1.438 -2.646; C -2.780 -2.506 -0.880; C -3.695 -0.648 -2.302; H -2.290 3.641 3.072; H -1.822 3.687 1.366; H -3.359 2.967 1.844; H 0.361 2.618 1.955; H 0.394 1.102 2.860; H -0.143 2.594 3.653; H -3.294 0.691 3.192; H -2.181 1.411 4.351; H -1.722 -0.058 3.477; H -4.455 -0.323 0.520; H -4.383 1.232 -0.310; H -4.178 1.155 1.439; H -0.470 -1.808 -2.185; H -1.139 -0.510 -3.163; H -1.742 -2.171 -3.372; H -3.545 -2.365 -0.114; H -1.887 -2.903 -0.395; H -3.145 -3.248 -1.593; H -4.571 -0.608 -1.658; H -3.504 0.351 -2.696; H -3.938 -1.304 -3.140; C 0.599 3.040 -3.455; C 0.213 2.732 -2.005; C 0.829 3.755 -1.050; C -1.306 2.847 -1.911; N 0.541 1.368 -1.604; C 1.706 0.766 -1.700; C 2.916 1.329 -2.387; N 1.677 -0.426 -1.067; C 2.675 -1.493 -1.161; C 3.028 -1.804 -2.618; C 2.055 -2.756 -0.572; C 3.928 -1.180 -0.338; H 1.667 3.193 -3.597; H 0.096 3.955 -3.775; H 0.274 2.230 -4.111; H 1.920 3.723 -1.057; H 0.522 4.768 -1.321; H 0.493 3.558 -0.032; H -1.781 2.142 -2.593; H -1.637 2.618 -0.899; H -1.627 3.858 -2.171; H 2.818 1.220 -3.468; H 3.020 2.389 -2.169; H 3.823 0.826 -2.075; H 3.661 -2.692 -2.665; H 2.117 -2.006 -3.185; H 3.563 -0.996 -3.112; H 1.110 -2.991 -1.062; H 2.736 -3.599 -0.707; H 1.866 -2.643 0.494; H 4.490 -0.327 -0.717; H 4.601 -2.041 -0.333; H 3.643 -0.964 0.693; C -0.137 -1.334 1.222; O -0.268 -2.169 2.010"}}, {"species": "CO", "name": "carbon monoxide", "formula": "CO", "smiles": "[C-]#[O+]", "spin": "singlet"}], "run_times": ["search over shapes, conformers and spins, with the learned potential OrbMol-v2, 3 runs (2 to 71 atoms): 11 to 2,358 s each on 4 vCPUs (AMD EPYC, Intel Xeon).", "PBE0-D3(BJ) relaxations and vibrations, in the DFT code, 2 runs (69 to 71 atoms): 194 to 294 s each on one H200.", "single points in four functionals, with PBE0's charges and bond orders, in the DFT code, 2 runs (69 to 71 atoms): 73 to 133 s each on one H200.", "PBE0-D3(BJ) relaxations and vibrations, in the DFT code (2 atoms): 6 s on 4 vCPUs (AMD EPYC).", "single points in four functionals, with PBE0's charges and bond orders, in the DFT code (2 atoms): 9 s on 4 vCPUs (AMD EPYC).", "PBE0 single points without and with spin–orbit coupling, in the DFT code, 2 runs (69 to 71 atoms): 93 to 194 s each on 32 vCPUs (AMD EPYC).", "PBE0 single points without and with spin–orbit coupling, in the DFT code (2 atoms): 3 s on 4 vCPUs (AMD EPYC).", "PBE0-D3(BJ) single points of the two unrelaxed fragments, in the DFT code (69 atoms): 151 s on 32 vCPUs (AMD EPYC)."]}